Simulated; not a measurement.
{"formula": "Bi3SbTe6", "space_group": "R-3m", "property": "point defect", "of": {"defect": "N on Te's site", "site": ["Te", "6c", 0, 0, 0.2126]}, "method": {"name": "r²SCAN+rVV10 supercell at one k-point, searched from several starting structures in PBEsol, corrected for its size, and set against HSE06's band edges, with the energies of the states that are stable or nearly so from a larger supercell of 120 atoms", "program": "VASP 6.6.1, with our DFT code for the band edges and the permittivity, and pydefect 0.10.1 for the correction", "known_error": "Twenty-four acceptors' levels were 0.26 eV from measured ones on average, and mostly too deep; formation energies were 0.5 eV off for Schottky and Frenkel pairs, nearly all in halides, and a like calculation of neutral oxygen vacancies was 0.8 eV off; those tests had no larger supercell, with which 21 acceptors' error fell from 0.22 to 0.16 eV."}, "notes": ["N₂ is taken as no richer than at 1000 K and 1 bar, and all else is at 0 K.", "Only the nearest neighbours are listed, so longer bonds may be left out. An element's sites are numbered in the order in which the structure lists them.", "The remaining notes are on the crystal's structure and ground state.", "The ground state's band edges weren't searched for again with spin–orbit coupling, so its gap with that may be too wide. The ground state's two gaps alone don't show whether spin–orbit coupling has inverted the bands.", "Without spin–orbit coupling, the gap in r²SCAN+rVV10 of a compound of Pb, Bi or Po can be far wider than the real one, as it is in PbTe and Bi₂Te₃.", "With spin–orbit coupling a gap in r²SCAN+rVV10 is usually too narrow, unless the bands are inverted, so it needn't be nearer the real one than the gap without."], "caution": "Some of these results are doubtful; see the notes after them.", "structure": {"cell": {"a": 8.737, "c": 31.327}, "sites": [["Bi", "18h", 0.1659, 0.8341, 0.7316], ["Sb", "6c", 0, 0, 0.3972], ["Te", "3a", 0, 0, 0], ["Te", "6c", 0, 0, 0.2126], ["Te", "9e", 0.5, 0, 0], ["Te", "18h", 0.162, 0.838, 0.5481]], "relaxed_in": "r²SCAN+rVV10", "starting_structure": "an ordered model of a disordered alloy, made by putting other elements into a structure from the Materials Project or the Crystallography Open Database and relaxing it with the learned potential PET-OMat"}, "values": {"host_band_gap_eV": 0.71, "stable_charges": [0, -1], "transition_levels": [{"charges": "0/-1", "above_valence_band_eV": 0.0, "below_conduction_band_eV": 0.71, "kind": "shallow acceptor"}], "formation_energy_with_fermi_level_at_valence_band_top_eV": {"0": 3.58, "-1": 3.58}, "formation_energy_with_fermi_level_in_mid_gap_eV": 3.22, "growth_for_these_energies": {"favours_the_defect": "most", "chemical_potentials_from_elements_at_0_K_eV": {"N": -1.03, "Te": -0.23}, "in_equilibrium_with": ["N₂ gas at 1000 K and 1 bar", "elemental Sb", "solid Bi₂Te₃ from the Materials Project"]}}, "ground_state": {"method": "r²SCAN+rVV10", "program": "our DFT code", "energy_above_hull_meV_per_atom": 0, "magnetic_order": "none"}, "notes_on_the_results": {"notes": ["Charges from +3 to −3 were calculated, in a supercell of 60 atoms whose images lie 11.6 Å apart. There, at one mean-value k-point, away from Γ, VASP relaxed 78 defect structures with PBEsol, and then, with r²SCAN+rVV10, the best at each charge that the defect held. A relaxation stops, often at its first step in the second functional, once it is predicted to gain under 4 meV more in the first or 8 meV in the second, and that gain is counted. One that runs out of steps may have up to 50 meV left. The size correction (after Kumagai and Oba) uses a static permittivity of 25 to 124 by axis. Each of three sites of Te had its own search through the charges. The numbers here are for the site Te2, on which the defect costs least in r²SCAN+rVV10, to within 0.05 eV, at a charge of −1. Of the four sites that Te has, only three were calculated.", "Aligned by the mean electrostatic potential, HSE06's valence-band top lies 0.14 eV below r²SCAN+rVV10's, and its conduction-band bottom 0.03 eV above r²SCAN+rVV10's, whose gap is 0.55 eV with the supercell's settings. These values leave out spin–orbit coupling, which narrows the ground state's gap by 0.41 eV. Unless it is said below, a deep level stays put while those edges move, so its depth changes by that edge's shift.", "With r²SCAN+rVV10, VASP also relaxed the states that are stable or nearly so in a larger supercell, of 120 atoms whose images lie 16.9 Å apart, and corrected them likewise. That changed their energies by −0.04 eV at −1. The results include those changes, while the structures and any other state's energy are the first cell's. Counting from the valence-band top, the first cell alone gave (0/−1) shallow, under 0.01 eV from the valence-band top by a hydrogen-like model.", "The level (0/−1) is shallow: no deeper state of its hole was found by a search that began in PBEsol, and a hydrogen-like model with a calculated band mass of 0.2 free-electron masses binds it by under 0.01 eV.", "At a charge of −1, it has 3 Bi at 2.25 Å, where Te had 3 Bi at 3.06 Å, and lies 1.0 Å off the site.", "The levels on the other sites are only for information, and are from r²SCAN+rVV10's energies in the first supercell, counted from HSE06's valence-band top. On Te3 it costs 0.20 eV more in mid-gap, and has (0/−1) not settled; (−1/−3) unsettled at 0.61 eV. On Te1 it costs 0.76 eV more in mid-gap, and has (0/−1) not settled; (−1/−3) unsettled at 0.41 eV. So a lower state on another site may have been missed.", "With the Fermi level at the valence-band top, the formation energy is 4.61 eV at a charge of +3, 4.65 eV at +2 and 4.72 eV at +1. By these runs those charges are never stable, and in a larger cell the defect may not keep them."]}, "run_times": {"this_property": ["Our DFT code, r²SCAN single point (20 atoms, 16 k-points): 9 s on 4 vCPUs (AMD EPYC).", "Our DFT code, r²SCAN single point (20 atoms, 108 k-points): 12 s on 16 vCPUs (AMD EPYC).", "Our DFT code, r²SCAN single point with band energies, 2 runs (20 atoms, 36 k-points): 12 s (bands at 14 k-points) and 15 s (bands at 39 k-points) on 16 vCPUs (AMD EPYC).", "Our DFT code, r²SCAN single point with band energies (20 atoms, 36 k-points, bands at 4 k-points): 22 s on 4 vCPUs (AMD EPYC).", "Our DFT code, HSE06 single point with band energies (20 atoms, 25 k-points, bands at 5 k-points): 4.0 min on 32 vCPUs (AMD EPYC).", "Our DFT code, r²SCAN DFPT Γ-point phonons, permittivity and Born charges with their ground state (20 atoms, 108 k-points, 108-point k-mesh for the density and further k-points of its own for the field's response): 15 min on 16 vCPUs (Intel Xeon).", "pydefect, finite-size charge corrections, 79 runs: 2 to 4 s each on 4 vCPUs, summing to 3.4 min.", "Its runs, timed or not, include those on the perfect crystal, and any on an element, but not those behind its hull of competing phases."]}}